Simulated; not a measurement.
{"formula": "AgCdO2", "space_group": "C2/m", "property": "Bader charges", "method": {"name": "r²SCAN, with Bader's analysis of the density", "program": "our DFT code", "known_error": "In our tests on over 100 crystals, our DFT code's and VASP's mean charges of an element differed by 0.01 e in the median, and by about 0.3 e at most, in perchlorates, where our DFT code's match a calculation with all the electrons."}, "notes": ["Sites are numbered by element in the order of the structure's list, and are given only where an element's atoms differ by 0.05 e or more.", "A Bader charge is not an oxidation state: in a salt it's usually smaller, and in an alloy it also counts how the atoms share the space.", "Our own script averages the atoms' charges, and gives any maximum of the density on a bond between two like atoms of a non-metal or metalloid to those atoms.", "The remaining notes are on the crystal's structure and ground state.", "The gap of an oxide of Zn, Cd, In or tetravalent Sn in r²SCAN is often half the real one."], "caution": "The crystal's structure or ground state is in some doubt; see the notes after the results.", "values": {"mean_charges_e": {"Ag": 0.89, "Cd": 1.28, "O": -1.08}, "charges_of_unlike_sites_e": {"Ag1": 1.04, "Ag2": 0.73, "O1": -1.11, "O2": -1.05}, "mean_basin_volumes_Å3": {"Ag": 15.0, "Cd": 14.1, "O": 11.5}}, "structure": {"cell": {"a": 6.722, "b": 9.166, "c": 3.38, "beta": 92.21}, "sites": [["Ag", "2a", 0, 0, 0], ["Ag", "2b", 0, 0.5, 0], ["Cd", "4f", 0.25, 0.25, 0.5], ["O", "4g", 0, 0.2266, 0], ["O", "4i", 0.2499, 0, 0.3726]], "relaxed_in": "r²SCAN", "starting_structure": "a calculated one from the Materials Project"}, "ground_state": {"method": "r²SCAN", "program": "our DFT code", "energy_above_hull_meV_per_atom": 6, "magnetic_order": "none"}, "notes_on_the_results": {"notes": ["The remaining notes are on the crystal's structure and ground state.", "Only estimates put some other structures of this formula higher, so one may still be lower. They rest partly on a stored DFT result in our DFT code's r²SCAN, and partly on a structure that a learned potential relaxed, and DFT didn't."]}, "run_times": {"this_property": ["Our DFT code, r²SCAN single point with Bader charges (8 atoms, 864 k-points): 14 s on 16 vCPUs (Intel Xeon)."]}}